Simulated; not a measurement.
{"formula": "Cu2InGeTe4", "space_group": "I-42m", "property": "optical response and colour of a metal", "method": {"name": "r²SCAN+rVV10", "program": "dft", "known_error": "In our tests on 21 metals, its reflectance near 633 nm missed the measured one by 4 percentage points in the median, but by 19 to 28 in copper, TiN and AuAl₂, and in an earlier test by 38 in VN."}, "notes": ["The spectrum is that of independent particles, without local fields or spin–orbit coupling. The free electrons' damping isn't calculated, but taken as 0.1 eV. The transitions between bands are smeared by 0.1 eV, and their lifetimes, which would smooth peaks and dips, are left out.", "A reflectance is a flat surface's at normal incidence, and the colour is that of its mirror reflection in daylight. They and ε are means over polarisations. The film is free-standing and has that mean ε, and the sunlight is AM1.5G. The sphere is far smaller than the wavelength, and a value for a range is a mean over photon energy.", "r²SCAN+rVV10 puts the filled d bands of Cu too high, so any transitions from them begin too low, in a true metal by some tenths of an eV.", "The lowest plasmon is taken as the first energy at which ε₁ rises through zero with an ε₂ under 2, or under 5 if that zero is sharp. The strongest peak of energy loss can lie far higher."], "structure": {"cell": {"a": 6.18, "c": 12.287}, "sites": [["Cu", "4d", 0, 0.5, 0.25], ["In", "2a", 0, 0, 0], ["Ge", "2b", 0, 0, 0.5], ["Te", "8i", 0.2463, 0.2463, 0.3592]], "relaxed_in": "r²SCAN+rVV10", "starting_structure": "a calculated one from the Alexandria database"}, "values": {"unscreened_plasma_energy_of_free_electrons_eV": 2.04, "least_unscreened_plasma_energy_over_polarisations_eV": 1.41, "polarisation_of_plasmon_and_onset": "across c", "lowest_plasmon_eV": 0.58, "interband_onset_eV": 0.62, "width_of_clear_window_above_plasmon_eV": 0.04, "reflectance_percent": {"450 nm": 36, "550 nm": 32, "633 nm": 33, "650 nm": 32}, "permittivity_at_633_nm": {"ε1": 9.5, "ε2": 7.1}, "interband_ε2": {"0.5 eV": 0.19, "0.75 eV": 4.7, "1 eV": 11, "1.25 eV": 9.0, "1.5 eV": 5.8, "2 eV": 7.2, "3 eV": 10, "5 eV": 8.1}, "colour_CIELAB": {"L*": 64, "a*": 2, "b*": -4, "C*": 4}, "sunlight_absorbed_by_an_opaque_piece_percent": 66, "daylight_through_a_10_nm_film_percent": 46, "width_of_hyperbolic_range_eV": 0.17, "absorption_of_a_small_sphere_in_water_um2_per_um3": {"400 to 700 nm": 8.9, "700 to 1350 nm": 5.3}, "mean_interband_ε2_from_800_to_2500_nm": 7.0}, "ground_state": {"method": "r²SCAN+rVV10", "program": "dft", "energy_above_hull_meV_per_atom": 75, "magnetic_order": "none"}, "notes_on_the_results": {"notes": ["The free electrons' plasma energy is 2.04 eV (2.3 across c and 1.4 along c). The plasmon is given for light polarised across c, where the crystal conducts best. With the transitions between bands, the lowest plasmon lies at 0.58 eV, where that polarisation's ε₁ rises through zero and ε₂, with the free electrons' part, is 3.2. With such a loss a zero counts only if its width is under a fifth of its energy, and this one's width is 0.11 eV, which depends on the assumed damping. By axis, the lowest plasmons are: 0.58 eV across c and none under 8 eV (a zero at 0.31 eV is too damped) along c.", "Up to 8 eV, the mean ε₂ of the transitions between bands has local peaks of 13 at 1.1 eV and 13 at 3.5 eV. For light polarised across c, the ε₂ of the transitions between bands first reaches 1 at 0.62 eV. It stays under 1 from the plasmon up to 0.62 eV, which is a clear window of 0.04 eV, less than the transitions are smeared by.", "At 633 nm, depending on the polarisation, it reflects 31% across c and 36% along c, a contrast of 5 points.", "Between 0.5 and 5 eV, a small sphere of it in water absorbs with its most prominent peak at 0.53 eV, where its cross-section for each volume is 10 μm² per μm³ and ε is −3.3 + 3.7i for the polarisation that absorbs most. By 5 eV that cross-section has risen further, to 58. The sphere's plasmon needs ε₁ near −3.5 and a small ε₂.", "From 0.35 eV to 0.52 eV the crystal is hyperbolic: ε₁ is negative for one polarisation and positive for another, and in both larger in size than ε₂. The loss matters least at 0.39 eV, where ε is −19 + 8.3i across c and 7.8 + 3.2i along c. Its lower end is set by the positive ε₁, and just beyond it ε is 3.7 + 4.7i along c. Its upper end is set by the negative ε₁, and just beyond it ε is −3.3 + 3.7i across c."]}, "run_times": {"this_property": ["r²SCAN+rVV10 single point with independent-particle optics (8 atoms, 245 k-points, 129 bands, k·p interpolation between the k-points): 75 s on 4 vCPUs (AMD EPYC)."]}}